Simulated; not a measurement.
{"material": "amorphous Si₆₉P₂₁Al₁₀ oxide", "nominal_atomic_percent": {"Al": 3.27, "O": 67.27, "P": 6.87, "Si": 22.59}, "how_its_cells_were_made": "The learned potential PET-MAD-S 1.6 cooled 6 melts of about 99 atoms (starting temperature 4100 to 4500 K) at 89 to 99 K/ps, with its pressure corrected to DFT's, to 45% of their starting temperature, and then to 300 K in a few ps. VASP, in r²SCAN+rVV10 without spin, then relaxed each glass's atoms and volume at 0 K. Springs kept the hot anions from pairing. So fast a quench leaves more disorder than a real glass has, and the composition may really crystallise or unmix.", "cell": "Number 5 of 6. One cell's values scatter about the glass's.", "atoms_in_the_cell": {"Al": 3, "O": 66, "P": 7, "Si": 22}, "structure": {"method": "A learned potential's quench, last relaxed in r²SCAN+rVV10 by our DFT code.", "cubic_cell_side_angstrom": 11.15, "positions_angstrom": {"Al": [[2.73, 1.66, 1.25], [3.35, 3.49, 5.91], [0.03, 5.3, 10.25]], "O": [[3.71, 7.41, 3.74], [8.05, 8.91, 6.54], [9.65, 10.98, 6.28], [2.98, 3.38, 1.52], [3.67, 5.04, 9.9], [6.63, 4.34, 4.91], [3.79, 9.65, 9.89], [0.48, 7.3, 6.81], [1.53, 1.0, 2.37], [10.87, 10.87, 3.88], [4.65, 4.96, 3.45], [9.49, 9.33, 0.28], [5.91, 7.46, 6.27], [8.08, 10.68, 8.39], [5.8, 6.97, 2.23], [9.62, 4.62, 10.71], [5.78, 9.49, 7.91], [10.14, 9.02, 8.11], [7.14, 8.47, 4.12], [4.46, 2.8, 4.78], [3.29, 2.75, 9.02], [8.12, 6.41, 5.54], [10.18, 2.1, 10.07], [0.53, 9.74, 1.52], [0.15, 10.58, 10.24], [8.13, 2.67, 0.62], [1.25, 2.19, 0.02], [6.31, 2.98, 2.71], [3.58, 5.92, 1.32], [9.41, 1.75, 4.44], [11.06, 6.76, 9.33], [8.19, 10.71, 4.06], [0.02, 3.69, 3.96], [10.23, 0.37, 1.31], [10.21, 8.45, 5.0], [1.57, 8.37, 4.83], [4.09, 4.43, 7.21], [8.79, 3.81, 2.91], [7.09, 4.94, 1.18], [2.08, 4.52, 5.41], [3.95, 7.67, 8.16], [4.1, 0.84, 2.36], [7.48, 9.68, 1.92], [3.29, 10.02, 3.65], [4.6, 9.58, 1.52], [5.68, 0.32, 9.56], [1.79, 5.31, 2.93], [7.87, 7.4, 0.68], [8.07, 3.04, 9.16], [1.57, 8.73, 8.66], [5.78, 10.52, 3.57], [7.02, 9.42, 10.39], [5.78, 3.8, 9.13], [2.91, 7.41, 10.53], [1.19, 5.26, 0.4], [6.59, 2.27, 7.23], [1.11, 1.56, 8.7], [3.91, 9.01, 5.93], [5.56, 6.57, 10.85], [3.5, 0.91, 11.01], [0.19, 6.25, 4.64], [3.3, 0.4, 8.37], [0.64, 3.88, 9.33], [9.15, 4.06, 5.56], [7.4, 4.69, 7.45], [2.52, 2.09, 6.69]], "P": [[0.24, 7.64, 5.31], [0.54, 2.47, 9.92], [4.36, 10.55, 2.59], [6.93, 3.34, 8.16], [10.71, 10.3, 0.39], [2.56, 1.71, 8.14], [7.14, 9.83, 3.4]], "Si": [[9.63, 3.32, 4.2], [7.93, 8.99, 0.47], [8.99, 3.18, 10.49], [1.05, 4.89, 4.29], [4.89, 8.42, 7.09], [6.65, 10.28, 9.04], [4.09, 0.07, 9.85], [7.58, 3.56, 1.87], [9.04, 9.9, 7.33], [7.79, 4.85, 5.86], [0.19, 7.95, 8.31], [5.5, 3.67, 3.96], [2.21, 4.76, 1.49], [9.59, 0.19, 4.72], [3.98, 6.28, 10.86], [4.22, 4.08, 8.73], [7.36, 7.8, 5.64], [4.42, 6.36, 2.78], [3.0, 8.42, 9.28], [6.62, 6.44, 0.94], [3.13, 8.68, 4.56], [0.33, 0.01, 2.42]]}}, "density": {"method": "The volume that VASP's r²SCAN+rVV10 gave after the learned potential's quench.", "known_error": "It was 4% from the measured density (root mean square) in 45 oxide glasses and dense films.", "g_per_cm3": 2.36}, "thermal_conductivity": {"method": "Calculated by the harmonic theory of Allen and Feldman, in r²SCAN+rVV10 without spin, by our plane-wave PAW DFT code. That relaxed the cell's atoms again at its volume, to 0.003 eV/Å, and found its force constants by perturbation theory, at 500 eV and Γ. They were interpolated to 4×4×4 wavevectors, with the long-ranged forces of the Born charges. A mode's diffusivity sums its couplings to the others by the heat flux, and we gave that sum's delta function a Gaussian's standard deviation of 1.5 meV, which is four spacings of the lower half of the modes. The modes have Bose–Einstein statistics, and the structure is frozen at every temperature. Anharmonicity, the long free paths of sound waves, any electrons' heat and a film's interfaces are left out.", "known_error": "It usually reads low, and it failed its check on films. For about 55 bulk oxide glasses at room temperature, it gave a median 0.8 of the measured value, and 0.65 to 1.1 for eight in ten. About a quarter of those were measured as diffusivities, which we multiplied by our own heat capacities. For 19 oxide and nitride films the median was 0.8 too, but that range was 0.5 to 1.6, and it predicted the changes between one laboratory's films no better than assuming none. In–Zn and In–Ga–Zn oxides read 0.45 to 0.75, and no oxide of Hf or Zr could be checked. Other temperatures are nearly unchecked, and the cold values can be much lower still, as Si₃N₄'s was at 100 K.", "at_300_k_w_per_m_k": 0.892, "along_x_y_and_z_at_300_k_w_per_m_k": [0.958, 0.759, 0.959], "by_temperature_w_per_m_k": {"100 K": 0.449, "150 K": 0.621, "200 K": 0.741, "250 K": 0.827, "300 K": 0.892, "400 K": 0.982, "500 K": 1.04, "600 K": 1.08}}, "dielectric_response": {"method": "Perturbation theory in r²SCAN+rVV10 by our DFT code, on a shifted 2×2×2 mesh, with the ions' part from the harmonic modes at Γ. One soft mode can dominate that part in a cell.", "known_error": "These weren't themselves checked against measurements. In 356 oxide cells both constants were a median 2% above those of a method in VASP, whose static constant erred by about 25% against measured oxides. That one was 1.6 to 1.8 times too high for five of nine films with much La or Zr, and only 0.4 to 0.6 of the four highest measured constants, those of Nb₂O₅, SrTa₂O₆, LaLuO₃ and a bismuth borate.", "electronic_dielectric_constant": 2.23, "static_dielectric_constant": 4.25, "mean_born_charges_e": {"Al": 2.83, "O": -1.59, "P": 3.43, "Si": 3.28}}, "run_times": ["r²SCAN+rVV10 relaxation, perturbation theory with a field and Allen–Feldman sums in our DFT code (98 atoms): 424 s on 16 vCPUs (AMD EPYC)."]}